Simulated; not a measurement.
{"formula": "YFe2Al", "space_group": "Pmma", "property": "plasma frequency and Fermi velocity", "method": {"name": "r²SCAN", "program": "The DFT code and BoltzTraP2 26.3.1", "known_error": "In our tests on 28 metals, its plasma frequencies missed the measured ones by 13% in the median and were mostly too high, most of all in the magnets Fe and FeSn, at 1.7 and 2.6 times the measured."}, "notes": ["BoltzTraP2 interpolated the bands from 1680 irreducible k-points. The sums over the Fermi surface are at 300 K, without spin–orbit coupling. The plasma frequency is Drude's, unscreened. All electrons are taken to have one mean free path λ, which isn't calculated. Correlations that make electrons heavier are left out.", "These are the figures of the magnetic order that is given, and can change much with that order.", "The remaining notes are on the crystal's structure and ground state.", "r²SCAN puts the magnetic metals Cr, Fe and Co too low in energy beside many of their compounds, so one that has been made can seem unstable, most of all where that element is among its competing phases.", "r²SCAN can give a metal moments that are too large, or that the real one lacks, and can choose the wrong order."], "caution": "The crystal's structure or ground state is in some doubt; see the notes after the results.", "values": {"plasma_frequency_eV": 3.35, "rms_fermi_velocity_1e5_m_per_s": 3.94, "resistivity_times_mean_free_path_1e-16_ohm_m2": 19.9, "lowest_plasma_frequency_eV": 2.87, "highest_plasma_frequency_eV": 3.78, "resistivity_times_mean_free_path_along_best_axis_1e-16_ohm_m2": 16.8, "resistivity_times_mean_free_path_along_worst_axis_1e-16_ohm_m2": 27.5, "spin_polarisation_of_current_percent": 61}, "structure": {"cell": {"a": 5.029, "b": 3.969, "c": 6.954}, "sites": [["Y", "2e", 0.25, 0, 0.3142], ["Fe", "2b", 0, 0.5, 0], ["Fe", "2e", 0.25, 0, 0.9047], ["Al", "2f", 0.25, 0.5, 0.6715]], "relaxed_in": "r²SCAN", "starting_structure": "a calculated one, made by putting other elements into a structure from the Materials Project or the Crystallography Open Database and relaxing it with the learned potential PET-OMat"}, "ground_state": {"method": "r²SCAN", "program": "dft", "energy_above_hull_meV_per_atom": 3, "magnetic_order": "ferromagnetic", "kind_of_order_is_decided_in_this_method": false}, "notes_on_the_results": {"notes": ["The plasma frequency is 3.78 eV along b, 3.33 along a and 2.87 along c, with a root mean square of 3.35.", "The resistivity times λ is 16.8 × 10⁻¹⁶ Ω m² along b, 18.2 along a and 27.5 along c, with a harmonic mean of 19.9.", "The mean plasma frequency is 3.01 eV for the majority spin and 1.47 eV for the minority spin, which add in squares. In these sums the two spins have 0.21 and 0.27 states per eV and atom, with root-mean-square velocities of 5.30 and 2.33 × 10⁵ m/s. With one relaxation time, the current's spin polarisation is 61%, in favour of the majority spin.", "The remaining notes are on the crystal's structure and ground state.", "The magnetic order is undecided, since the lowest states are too close to rank with confidence."]}, "run_times": {"this_property": ["r²SCAN single point with band energies, 9 runs (8 atoms, 660 k-points, spin-polarised): from 15 s (bands at 105 k-points) to 35 s (bands at 630 k-points) on 16 vCPUs (AMD EPYC), summing to 3.8 min.", "BoltzTraP2, band interpolation and Boltzmann transport, 4 runs (8 atoms, 11 bands): from 6 s (260 irreducible k-points) to 28 s (1,680 irreducible k-points) on 4 vCPUs (Intel Xeon), summing to 49 s.", "Together these used 64 vCPU-minutes."]}}